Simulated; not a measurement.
{"formula": "ZnAl2O4", "space_group": "Fd-3m", "property": "relaxed structure and ground state", "method": {"name": "RPBE", "program": "dft", "in_general": "The crystal is relaxed with density functional theory in a plane-wave PAW code, using RPBE, a GGA functional, with spin. DFT starts from a learned potential's guess (PET-MAD or PET-OMat) where that lies near the starting structure, and from the starting structure too where the guess goes far. A few collinear magnetic orders are tried wherever a moment survives, and the relaxation keeps the starting symmetry unless such an order lowers it. All this is at 0 K, for perfectly ordered crystals, without zero-point energy, spin–orbit coupling, a Hubbard U or long-range dispersion forces."}, "structure": {"origin_choice": 2, "cell": {"a": 8.243}, "sites": [["Zn", "8a", 0.125, 0.125, 0.125], ["Al", "16d", 0.5, 0.5, 0.5], ["O", "32e", 0.2645, 0.2645, 0.2645]], "relaxed_in": "RPBE", "starting_structure": "a measured one from the Crystallography Open Database", "before_relaxation": {"space_group": "Fd-3m", "origin_choice": 2, "cell": {"a": 8.085}, "sites": [["Zn", "8a", 0.125, 0.125, 0.125], ["Al", "16d", 0.5, 0.5, 0.5], ["O", "32e", 0.2644, 0.2644, 0.2644]]}}, "values": {"volume_Å3_per_atom": 10.0, "density_g_per_cm3": 4.35, "formation_energy_eV_per_atom": -2.421, "band_gap_eV": 3.78, "least_direct_gap_eV": 3.78, "magnetic_order": "none"}, "measured": ["Measured at an unlisted temperature: a = 8.085 Å (Popovic et al., American Mineralogist, 2009; COD 9013642). The relaxed volume is 6.0% larger. In the measured cell, the relaxed fractional coordinates put every atom within 0.01 Å of its measured place."], "notes_on_the_results": {"notes": ["Relaxed ZnAl₂O₄: space group Fd-3m, 14 atoms in the primitive cell, 10.00 Å³ per atom, 4.35 g/cm³", "Neighbours: Zn has 4 O at 1.99 Å [ZnO₄ tetrahedron]. Al has 6 O at 1.95 Å [AlO₆ octahedron, angles 83 to 97°]. O has 3 Al at 1.95 Å and 1 Zn at 1.99 Å. The shortest Al–Al distance is 2.91 Å, Zn–Al 3.42 Å and Zn–Zn 3.57 Å.", "Formation energy: −2.421 eV per atom, from hcp Zn (space group P6_3/mmc), fcc Al (space group Fm-3m) and O₂ molecules.", "Magnetism: no moments survive from a start with parallel spins.", "Band gap (RPBE): 3.78 eV, direct, at Γ."]}, "run_times": {"this_calculation": ["RPBE single point, 2 runs (14 atoms): 2 s (7×7×7 k-mesh) and 3 s (4×4×4 k-mesh, spin-polarised) on 4 vCPUs (Intel Xeon).", "RPBE relaxation (14 atoms, 4×4×4 k-mesh, 7 steps): 7 s on 4 vCPUs (Intel Xeon).", "RPBE single point with band energies, 3 runs (14 atoms, 4×4×4 k-mesh): from 2 s (bands at 9 k-points) to 4 s (bands at 11 k-points) on 4 vCPUs, summing to 9 s.", "Together these used 84 vCPU-seconds."]}}